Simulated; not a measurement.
{"formula": "CuZn2GaTe4", "space_group": "I-42m", "property": "refractive index and optical absorption", "method": {"name": "r²SCAN+rVV10 by independent particles, moved to HSE06's gap, without excitons, local fields, phonons or spin–orbit coupling", "program": "dft", "known_error": "In our tests on 54 crystals with direct gaps over 1.2 eV, it missed the refractive index measured below the gap by 3% on average, while Abbe numbers were about a quarter too high, and absorption near the edge was often only half the measured."}, "notes": ["The onsets share the error of HSE06's gap. In our tests on 80 compounds of Cu or Ag, HSE06 missed the measured gap by 0.35 eV on average, and was usually too narrow.", "The remaining notes are on the crystal's structure and ground state.", "r²SCAN+rVV10 puts Cu's and Ag's filled d levels too high, so such a compound's gap is typically 0.6 to 1.1 eV too narrow, and can close.", "With spin–orbit coupling a gap in r²SCAN+rVV10 is usually too narrow, so it needn't be nearer the real one than the gap without."], "caution": "Some of these results are doubtful; see the notes after them.", "values": {"refractive_index_at_long_wavelengths": 2.93, "electronic_permittivity": 8.58, "refractive_index_at_589_nm": 3.43, "refractive_index_at_589_nm_by_polarisation": {"across c": 3.46, "along c": 3.38}, "birefringence_at_long_wavelengths": 0.029, "birefringence_at_589_nm": 0.086, "abbe_number": null, "onset_of_direct_absorption_at_1_per_μm_eV": 1.82, "onset_above_band_gap_eV": 0.06, "onset_of_direct_absorption_at_10_per_μm_eV": 2.52, "direct_absorption_at_589_nm_per_μm": 3.6, "efficiency_of_an_ideal_solar_cell_0.5_μm_thick_by_direct_absorption_percent": 25.4}, "structure": {"cell": {"a": 6.043, "c": 12.049}, "sites": [["Cu", "2a", 0, 0, 0], ["Zn", "4d", 0, 0.5, 0.25], ["Ga", "2b", 0, 0, 0.5], ["Te", "8i", 0.245, 0.245, 0.1228]], "relaxed_in": "r²SCAN+rVV10", "starting_structure": "a calculated one from the Materials Project"}, "ground_state": {"method": "r²SCAN+rVV10", "program": "dft", "energy_above_hull_meV_per_atom": 5, "magnetic_order": "none"}, "notes_on_the_results": {"notes": ["Every transition is moved up by 0.59 eV, which makes the least direct gap 1.77 eV, as in HSE06. That is also its band gap.", "The transition across r²SCAN+rVV10's least direct gap, at Γ, is allowed: its Kane energy 2|p|²/m is 3.3 eV, as a mean over polarisations (0.00 across c and 9.8 along c). Another strong transition lies only 0.03 eV higher, and isn't counted.", "The polarisations' onsets lie close together: their spread, from where one reaches 1 per μm to where all do, is 0.03 eV.", "Up to 9 eV, the mean ε₂, smoothed, has peaks of 9.0 at 2.8 eV, 13 at 4.7 eV and 13 at 5.7 eV.", "Light of 589 nm lies above the direct gap, so the index there is the real part of a complex one, which we haven't tested and which can change fast with the wavelength. The mean index rises by 0.5746 from 656 to 486 nm, for an Abbe number of 4.2, which doesn't count, since the crystal absorbs at or near those wavelengths.", "Sunlight (AM1.5G) offers 20.6 mA/cm² above the band gap of 1.77 eV, of which a film 500 nm thick on a mirror, with no reflection at its front, absorbs 18.8. With only the radiative loss of a perfect absorber with that gap, a film's efficiency would be 25.4%.", "Spin–orbit coupling, which is left out, narrows the least direct gap by 0.26 eV, and may move the onsets by as much. The absorption at 589 nm could then be much stronger."]}, "run_times": {"this_property": ["HSE06 single point with band energies (8 atoms, 75 k-points, bands at 3 k-points): 79 s on 16 vCPUs (AMD EPYC).", "r²SCAN+rVV10 single point with independent-particle optics, 2 runs (8 atoms, 75 k-points): 21 s (1 k-point for the optics, 13 empty bands) and 75 s (40 empty bands) on 4 vCPUs (AMD EPYC).", "Together these used 27 vCPU-minutes."]}}